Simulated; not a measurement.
{"formula": "Mg4HfPd5", "space_group": "P4/mmm", "property": "Bader charges", "method": {"name": "r²SCAN, with Bader's analysis of the density", "program": "our DFT code", "known_error": "In our tests on over 100 crystals, our DFT code's and VASP's mean charges of an element differed by 0.01 e in the median, and by about 0.3 e at most, in perchlorates, where our DFT code's match a calculation with all the electrons."}, "notes": ["Sites are numbered by element in the order of the structure's list, and are given only where an element's atoms differ by 0.05 e or more.", "A Bader charge is not an oxidation state: in a salt it's usually smaller, and in an alloy it also counts how the atoms share the space.", "Our own script averages the atoms' charges, and gives any maximum of the density on a bond between two like atoms of a non-metal or metalloid to those atoms.", "Electrons between the atoms, as in an electride, count as an atom's unless the density has a maximum there.", "The values leave out spin–orbit coupling."], "values": {"mean_charges_e": {"Mg": 1.58, "Hf": 1.69, "Pd": -1.6}, "charges_of_unlike_sites_e": {"Pd1": -1.59, "Pd2": -1.58, "Pd3": -1.63}, "mean_basin_volumes_Å3": {"Mg": 5.6, "Hf": 13.3, "Pd": 25.5}}, "structure": {"cell": {"a": 3.194, "c": 16.013}, "sites": [["Mg", "2g", 0, 0, 0.2082], ["Mg", "2g", 0, 0, 0.4027], ["Hf", "1a", 0, 0, 0], ["Pd", "1d", 0.5, 0.5, 0.5], ["Pd", "2h", 0.5, 0.5, 0.1039], ["Pd", "2h", 0.5, 0.5, 0.3054]], "relaxed_in": "r²SCAN", "starting_structure": "a calculated one from the Alexandria database"}, "ground_state": {"method": "r²SCAN", "program": "our DFT code", "energy_above_hull_meV_per_atom": 15, "magnetic_order": "none"}, "run_times": {"this_property": ["Our DFT code, r²SCAN single point with Bader charges (10 atoms, 512 k-points): 26 s on 4 vCPUs (AMD EPYC)."]}}